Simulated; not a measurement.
{"material": "amorphous Si₉₀Zn₁₀ oxide", "family": "silicate glasses and oxynitrides", "design": {"base": "Si", "second": "Zn", "second_percent": 10, "third": null, "third_percent": 0, "fourth": null, "fourth_percent": 0, "nitrogen": 0}, "nominal_atomic_percent": {"O": 65.52, "Si": 31.03, "Zn": 3.45}, "method": "One cell of this glass, which learned potentials quenched from the melt and DFT then relaxed. One cell's values scatter about the glass's. Springs kept the hot anions from pairing. So fast a quench leaves more disorder than a real glass has, and the composition may really crystallise or unmix. VASP then calculated the cells in r²SCAN+rVV10 at one k-point, without spin. A cell counts as relaxed if no force is over 0.15 eV/Å. A learned potential proposes how the ions follow a strain or a field, and directions in which it slides are pinned. That can leave one cell's modulus a fifth too high. The moduli are Voigt's averages, an upper bound. Neighbours are counted within 1.32 times the cation's usual distance to its three nearest anions, and their means are over the cations. The mean bond length averages each kind of bond's median. The formation energy is from the elements' crystals and molecules, whose runs had their own cutoff and k-meshes, with no correction. The electrons' responses are plain r²SCAN's. The spectrum is of independent electrons on a finer mesh, with the empty bands raised by HSE06's shift. Tauc's line is fitted where α is 30,000 to 200,000 per cm, and no gap is given where it ends well below the cells' lowest transitions. The index is at 633 nm, from ε∞ in a finite field, with that spectrum's dispersion.", "check_against_measurements": {"summary": "Against measurements on dense films and bulk glasses of oxides and oxynitrides, this method's mean error, and its root-mean-square error in a change, were: density 1% low and 5% (45 cases); Young's modulus 18% low and 21% (29 cases); index 1% high and 3% (34 cases); dielectric constant κ 3% low and 37% (76 cases); Tauc gap 13% low and 23% (31 cases, and 1 with no value). Over amorphous materials of all sorts, they were 1% high and 2% for 50 bond lengths, and 1% high and 13% for 53 coordination numbers. No formation energy or thermal conductivity was compared.", "properties": {"density": {"bar": "met", "least_change_taken_as_resolved": "12%"}, "Young's modulus": {"bar": "missed, with an error in a change of 21% (23% among films), against a bar of 11% and 64% for predicting no change", "least_change_taken_as_resolved": "26%"}, "refractive index": {"bar": "missed, with an error in a change of 4.1% among films, against a bar of 3.5% and 19% for predicting no change", "least_change_taken_as_resolved": "7%"}, "dielectric constant κ": {"bar": "missed, with an error in a change of 37% (45% among films), against a bar of 15% and 90% for predicting no change", "least_change_taken_as_resolved": "57%"}, "Tauc gap": {"bar": "missed, with an error in a change of 23%, against a bar of 9% and 39% for predicting no change", "least_change_taken_as_resolved": "26%"}, "mean bond length": {"bar": "missed, with an error in a change of 2.7% among films, against a bar of 2% and 22% for predicting no change", "least_change_taken_as_resolved": "4%"}, "mean coordination number": {"bar": "missed, with an error in a change of 13% (15% among films), against a bar of 10% and 69% for predicting no change", "least_change_taken_as_resolved": "17%"}}}, "atoms_in_the_cell": {"O": 66, "Si": 31, "Zn": 4}, "density_g_per_cm3": 2.397, "youngs_modulus_gpa": 53.22, "mean_coordination": 3.943, "mean_bond_length_angstrom": 1.651, "formation_energy_ev_per_atom": -2.849, "bulk_modulus_gpa": 28.597, "shear_modulus_gpa": 22.364, "failures": [], "structure_from_the_learned_potential": {"cubic_cell_side_angstrom": 11.608, "positions_angstrom": {"O": [[4.015, 6.287, 7.189], [8.482, 8.336, 3.192], [6.599, 0.904, 9.424], [3.705, 4.593, 5.495], [3.648, 1.148, 6.074], [5.347, 5.566, 11.175], [8.818, 1.791, 10.36], [3.634, 8.278, 4.773], [0.712, 7.797, 9.314], [5.234, 8.544, 6.88], [2.184, 5.263, 0.859], [6.196, 1.285, 5.59], [6.664, 3.228, 10.796], [10.418, 7.546, 4.862], [1.03, 10.323, 8.559], [7.973, 1.139, 3.63], [3.934, 2.868, 3.302], [5.734, 1.188, 2.274], [0.737, 1.412, 2.152], [8.308, 5.28, 7.058], [1.944, 2.813, 4.852], [10.474, 1.193, 0.536], [2.757, 5.264, 3.457], [7.953, 0.681, 1.0], [1.068, 0.665, 6.155], [0.387, 5.244, 2.776], [4.843, 10.61, 5.182], [10.63, 1.877, 5.178], [1.242, 10.227, 2.136], [2.848, 8.492, 7.977], [6.459, 5.496, 8.885], [2.322, 0.351, 3.864], [10.277, 11.165, 6.423], [0.452, 3.37, 0.282], [10.389, 3.729, 7.074], [5.334, 11.349, 7.612], [7.558, 3.102, 8.375], [1.8, 7.499, 2.352], [11.409, 11.315, 4.011], [6.238, 8.564, 4.429], [1.84, 4.438, 9.945], [7.956, 11.033, 7.567], [7.031, 10.476, 2.742], [9.967, 7.927, 10.621], [9.286, 10.752, 10.907], [9.609, 6.049, 2.735], [6.668, 9.833, 9.5], [6.438, 3.227, 3.765], [10.252, 4.374, 4.572], [10.959, 8.365, 2.453], [9.438, 8.78, 7.001], [0.085, 6.021, 11.184], [3.587, 3.815, 8.098], [8.301, 2.888, 5.602], [10.629, 6.387, 7.226], [4.889, 7.491, 9.378], [7.326, 7.295, 10.61], [0.707, 8.535, 0.202], [5.853, 4.293, 6.751], [5.347, 3.711, 1.353], [8.229, 10.166, 5.097], [9.675, 4.986, 9.319], [2.26, 1.885, 9.28], [4.061, 3.276, 10.653], [10.334, 3.336, 2.177], [0.485, 8.445, 6.763]], "Si": [[9.122, 0.606, 11.453], [7.499, 9.409, 3.869], [0.78, 8.699, 1.798], [10.493, 4.713, 3.027], [1.091, 4.756, 11.331], [11.54, 7.61, 10.714], [4.957, 9.0, 5.325], [5.344, 3.951, 11.363], [4.267, 7.765, 7.922], [1.008, 0.008, 2.95], [9.889, 3.216, 5.63], [2.287, 1.228, 5.224], [6.651, 11.113, 8.587], [8.929, 10.268, 6.555], [7.197, 0.435, 2.372], [7.095, 4.517, 7.78], [3.043, 3.8, 4.219], [7.234, 2.129, 4.684], [5.046, 0.291, 6.136], [9.801, 5.103, 7.743], [11.295, 2.333, 1.276], [5.401, 2.738, 2.612], [7.414, 2.246, 9.743], [6.021, 6.538, 10.053], [9.874, 7.559, 3.332], [4.331, 4.698, 7.025], [1.262, 8.807, 8.171], [11.198, 0.412, 5.457], [2.915, 3.293, 9.504], [1.756, 5.886, 2.272], [10.633, 7.795, 6.455]], "Zn": [[8.947, 6.363, 10.268], [1.673, 0.336, 8.703], [3.429, 6.523, 4.966], [8.246, 9.255, 10.421]]}}, "structure_relaxed_by_dft": {"cubic_cell_side_angstrom": 11.487, "positions_angstrom": {"O": [[3.905, 6.263, 7.14], [8.359, 8.223, 3.101], [6.536, 0.904, 9.363], [3.593, 4.506, 5.519], [3.589, 1.181, 6.084], [5.183, 5.488, 11.0], [8.769, 1.829, 10.231], [3.472, 8.244, 4.777], [0.698, 7.66, 9.144], [5.209, 8.46, 6.785], [2.256, 5.211, 0.831], [6.144, 1.294, 5.649], [6.584, 3.224, 10.706], [10.324, 7.445, 4.746], [0.89, 10.225, 8.542], [7.884, 1.113, 3.636], [3.857, 2.805, 3.314], [5.682, 1.205, 2.222], [0.77, 1.409, 2.164], [8.333, 5.27, 6.974], [1.835, 2.767, 4.829], [10.471, 1.129, 0.456], [2.722, 5.219, 3.466], [7.942, 0.728, 0.996], [1.031, 0.595, 6.158], [0.4, 5.165, 2.682], [4.793, 10.54, 5.141], [10.541, 1.818, 5.085], [1.282, 10.131, 2.069], [2.821, 8.531, 7.881], [6.452, 5.538, 8.767], [2.323, 0.311, 3.88], [10.096, 11.009, 6.359], [0.534, 3.321, 0.258], [10.375, 3.651, 7.009], [5.201, 11.211, 7.621], [7.454, 3.117, 8.273], [1.806, 7.436, 2.313], [11.304, 11.122, 3.97], [6.063, 8.446, 4.28], [1.88, 4.44, 9.789], [7.805, 10.824, 7.533], [6.943, 10.368, 2.658], [9.856, 7.838, 10.502], [9.166, 10.645, 10.725], [9.496, 5.962, 2.625], [6.532, 9.707, 9.523], [6.357, 3.206, 3.789], [10.177, 4.32, 4.499], [10.838, 8.285, 2.34], [9.313, 8.6, 6.917], [0.109, 5.961, 11.09], [3.787, 3.772, 8.126], [8.248, 2.862, 5.596], [10.676, 6.28, 7.095], [4.813, 7.47, 9.308], [7.235, 7.194, 10.619], [0.75, 8.472, 0.129], [5.859, 4.406, 6.588], [5.28, 3.746, 1.4], [8.05, 9.992, 5.051], [9.665, 4.936, 9.244], [2.19, 1.902, 9.041], [3.958, 3.123, 10.657], [10.214, 3.271, 2.088], [0.491, 8.423, 6.62]], "Si": [[9.072, 0.616, 11.296], [7.356, 9.274, 3.778], [0.801, 8.618, 1.726], [10.386, 4.641, 2.943], [1.145, 4.719, 11.192], [11.433, 7.527, 10.563], [4.846, 8.922, 5.243], [5.237, 3.894, 11.282], [4.212, 7.749, 7.848], [1.032, 11.477, 2.929], [9.838, 3.166, 5.567], [2.238, 1.206, 5.222], [6.53, 10.964, 8.575], [8.768, 10.084, 6.499], [7.139, 0.45, 2.336], [7.074, 4.55, 7.659], [2.963, 3.746, 4.222], [7.162, 2.109, 4.698], [4.973, 0.303, 6.147], [9.814, 5.041, 7.667], [11.23, 2.29, 1.231], [5.328, 2.731, 2.625], [7.34, 2.26, 9.643], [5.931, 6.498, 9.972], [9.762, 7.47, 3.223], [4.331, 4.695, 6.973], [1.218, 8.752, 8.062], [11.053, 0.343, 5.406], [2.92, 3.239, 9.407], [1.778, 5.827, 2.233], [10.552, 7.692, 6.336]], "Zn": [[8.835, 6.245, 10.211], [1.527, 0.376, 8.472], [3.283, 6.48, 4.988], [8.151, 9.105, 10.37]]}}, "run_times": ["melt and quench on the learned potential PET-MAD-S 1.6 (with VASP's single points, to correct its pressure), 6 runs (99 to 101 atoms): 4,274 to 6,325 s each on 4 vCPUs (AMD EPYC, Intel Xeon).", "r²SCAN+rVV10 relaxation in VASP, 6 runs (99 to 101 atoms): 655 to 2,106 s each on 16 vCPUs (AMD EPYC, Intel Xeon).", "r²SCAN response to a field in VASP, 4 runs (99 to 101 atoms): 728 to 2,716 s each on 16 vCPUs (AMD EPYC, Intel Xeon).", "r²SCAN response to a field in VASP (again, by damped steps, as the Born charges had missed their sum rule), 2 runs (99 to 101 atoms): 2,381 to 3,286 s each on 16 vCPUs (AMD EPYC).", "r²SCAN+rVV10 force constants in VASP, 4 runs (99 to 101 atoms): 1,135 to 1,868 s each on 16 vCPUs (AMD EPYC).", "r²SCAN+rVV10 elastic constants in VASP, 6 runs (99 to 101 atoms): 1,935 to 3,060 s each on 16 vCPUs (AMD EPYC).", "HSE06 levels in VASP, 4 runs (99 to 101 atoms): 161 to 224 s each on 16 vCPUs (AMD EPYC, Intel Xeon).", "r²SCAN optical spectrum in VASP, 4 runs (99 to 101 atoms): 376 to 1,190 s each on 16 vCPUs (AMD EPYC, Intel Xeon)."]}